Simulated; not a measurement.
{"property": "formation energy and charge levels of a defect in a 2D semiconductor or insulator", "host": "monolayer h-BN (honeycomb)", "formula": "BN", "defect": "W on a site of N", "symbol": "W_N", "series": ["Atoms on a site of N, in monolayer h-BN, with what is put in changing", "Monolayers with W on the site of an anion, with the host changing"], "method": "Plane-wave PAW DFT in our DFT code, on a free-standing monolayer that repeats only in its plane, with no symmetry and no vibrations. r²SCAN+rVV10 made 66 rough relaxations in a cell of 50 sites at one k-point, from different sites, remade bonds, random moves and net spins, and from the lowest neutral shapes among 120 relaxations in the learned potential PET-MAD and in another. r²SCAN+rVV10 relaxed the lowest few at each charge in the main cell of 162 sites at Γ, and HSE06, which has no dispersion here, relaxed the lowest few of those, and each charge's shape at the next. r²SCAN+rVV10 also tried HSE06's lowest. rev-vdW-DF2 relaxed only r²SCAN+rVV10's lowest, or failing that HSE06's. Each of these three functionals has its own lattice, which is held. Forces were brought under 0.025 eV/Å. The charges from −2 to +2 were tried. The screened hybrid is a single point on HSE06's structure. It is r²SCAN with a share of exact exchange that follows the sheet's calculated screening, from 18% at short range to 100% at long range. Spin–orbit coupling is only in the values that name it, which are single points with any moment along the normal. Each listed charge's lowest state in the main cell was tested by our DFT code's search for lower electronic states. A charged cell is corrected to a lone defect by our own form of the dielectric-slab correction (after Komsa and others, Phys. Rev. X 4, 031044), with r²SCAN+rVV10's static polarisabilities and the far atoms' potentials. The large cell has 288 sites.", "lab_check_and_known_error": "This kind missed its lab check for levels, sites and ionisation energies, and passed it for the type of doping. The levels were measured by tunnelling in Mo and W dichalcogenides on substrates, while these sheets are free, and are themselves uncertain by 0.1 to 0.35 eV. With spin–orbit shifts added, HSE06's one-electron levels missed 21 measured depths by 0.30 eV on average (14% of the gap, against a mark of 10%), mostly by being shallower, and ordered 87% of clearly different pairs rightly. Its charge transition levels missed 12 by 0.29 eV (15%), the screened hybrid's by 0.27 (14%), and both ordered only 55% rightly. HSE06 had the measured type of doping in 24 of 26 cases, and the site, shape or spin in 10 of 14, some of them measured on thicker crystals, and two hosts' ionisation energies missed by 3% on average. Before doubtful measurements were set aside those were 25 of 29, 10 of 15 and, for three hosts, 6%. No formation energy was checked against a measurement. In r²SCAN+rVV10, and mostly in Mo and W dichalcogenides, a cell about twice as large moved formation energies and levels by 0.02 eV on average (under 1% of the mean energy or gap), though a shallow carrier's can move by 0.2. In that functional VASP repeated 49 formation energies to 0.02 eV on average (0.7% of their mean size), and 99 levels to under 0.01 eV (0.3% of the gap). In 59 cases from across this kind, a search with three times the starts found an HSE06 state that was over 0.1 eV lower (4% of a typical gap) at 10 of 195 charges, by up to 0.85 eV, though at none in a Mo or W dichalcogenide.", "definitions": "A defect counts as named while its guests stay near their sites and no other atom leaves its own by most of a bond. Other defects of the same atoms, such as swaps, weren't searched in full. Charge transition levels are thermodynamic, between the lowest shapes and spins found at each charge, and include the weakly screened energy of charging a sheet in vacuum. Of the band gaps, only the screened hybrid's and G₀W₀'s have that energy too, so a level just beyond another method's edge (a negative depth) can be inside a free sheet's gap. The screened hybrid's depths can be a few tenths of an eV too large, as its gap is mostly wider than G₀W₀'s and lacks spin–orbit coupling. A substrate or a dielectric would narrow the gap, and make donors and acceptors shallower. A carrier spreads over the cell if its mean weight on the outer half of the atoms is over 60% of that on all. A charge that is only such a carrier isn't counted, and a method that doesn't hold a charge has no value for its levels. A defect that is positive at mid-gap acts as a donor, and one that is negative as an acceptor, while a neutral one may still be a deep trap. There two charges are given where a level lies within 0.1 eV, and a neutral defect's spread carrier counts as given up. The screening length is 2π times the in-plane polarisability. One-electron levels are Kohn–Sham eigenvalues above that method's valence band, aligned by the far atoms with no charge correction. They're among the ten bands on either side of the last filled one, less those that spread over the cell. Without spin or spin–orbit coupling each holds two electrons. HSE06's solid reservoirs have r²SCAN+rVV10's cells, which are scaled to its own minimum unless they hold layers, chains or molecules. In a limit that is rich in one of the host's elements, the monolayer sets the other's, and no further compound is considered. A method in which the monolayer is unstable against its elements has no such limits. Heights count from the bent sheet, and nearest atoms are in Å from the defect's middle, with z along the normal. Moments are Hirshfeld's. A small v is a vacancy.", "notes": ["The bottom of this sheet's conduction band is a weakly bound state near the vacuum level, so depths from it are less sure.", "W_N(+1) is counted, in r²SCAN+rVV10 and the runs that start from it, with a net spin of 2 μB and another shape. There: One W lies 1.62 Å along the normal and 0.06 Å sideways from a site of N, with 3 B at 2.12 (×2) and 2.13 Å. The sheet bends by 0.6 Å across the cell.", "W_N(+1) has another spin within 0.05 eV in HSE06, so its spin is undecided.", "W_N(-1) bends or strains the whole cell, so its energy depends on the cell's size.", "In HSE06 the level to the charge +2 lies well inside the valence band, and isn't listed.", "At the charge -2, HSE06 didn't hold a further electron at the defect."], "host_values": {"lattice_constants_Å": {"HSE06": [2.495], "r²SCAN+rVV10": [2.499], "rev-vdW-DF2": [2.509]}, "bonds_in_HSE06_Å": {"B–N": [1.44]}, "band_gap_eV": {"HSE06": 5.67, "screened hybrid": 7.72, "r²SCAN+rVV10": 5.21, "rev-vdW-DF2": 4.36, "r²SCAN+rVV10 with spin–orbit coupling": 5.21, "G₀W₀ from r²SCAN, on HSE06's structure": 7.34}, "valence_band_from_the_vacuum_eV": {"HSE06": -6.57, "screened hybrid": -7.85, "r²SCAN+rVV10": -6.04, "rev-vdW-DF2": -5.97, "r²SCAN+rVV10 with spin–orbit coupling": -6.04}, "static_screening_length_in_r²SCAN+rVV10_Å": 8.6, "formation_energy_eV_per_formula_unit": {"HSE06": -2.67, "r²SCAN+rVV10": -2.69, "rev-vdW-DF2": -2.55}}, "formation_energy_when_neutral_eV": {"caution": "Some of these results are doubtful; see the notes after them.", "from bcc W and N₂ gas": {"HSE06": 11.36, "r²SCAN+rVV10": 11.61, "rev-vdW-DF2": 11.35, "r²SCAN+rVV10 in the large cell": 11.61}, "on the two limits": "They are lower bounds, since a guest's own compounds with the host's elements may form first, which can raise them by several eV.", "B-rich, with W from bcc W": {"HSE06": 8.69, "r²SCAN+rVV10": 8.93, "rev-vdW-DF2": 8.8}, "N-rich, with W from bcc W": {"HSE06": 11.36, "r²SCAN+rVV10": 11.61, "rev-vdW-DF2": 11.35}, "notes_on_the_results": {"caution": ["The defect bends or strains the whole cell, so its energies depend on the cell's size, and a substrate would change them."]}}, "charge_with_the_Fermi_level_at_mid_gap": {"HSE06": "0", "screened hybrid": "0", "r²SCAN+rVV10": "0", "rev-vdW-DF2": "0"}, "charges_stable_within_the_gap": {"HSE06": [1, 0, -1], "screened hybrid": [1, 0, -1]}, "charge_transition_levels": [{"transition": "(+1/0)", "caution": "Some of these results are doubtful; see the notes after them.", "from_the_vacuum_eV": {"HSE06": -5.78, "screened hybrid": -5.99, "r²SCAN+rVV10": -5.78, "rev-vdW-DF2": -5.8, "r²SCAN+rVV10 with spin–orbit coupling": -5.75, "r²SCAN+rVV10 in the large cell": -5.78}, "above_the_valence_band_eV": {"HSE06": 0.78, "screened hybrid": 1.86, "r²SCAN+rVV10": 0.26, "rev-vdW-DF2": 0.18, "r²SCAN+rVV10 with spin–orbit coupling": 0.29, "r²SCAN+rVV10 in the large cell": 0.26}, "below_the_conduction_band_eV": {"HSE06": 4.88, "screened hybrid": 5.86, "r²SCAN+rVV10": 4.95, "rev-vdW-DF2": 4.19, "r²SCAN+rVV10 with spin–orbit coupling": 4.91, "r²SCAN+rVV10 in the large cell": 4.95}, "notes_on_the_results": {"caution": ["At the charge +1, r²SCAN+rVV10 has another shape or spin than HSE06, and rev-vdW-DF2 starts from that."]}}, {"transition": "(0/-1)", "from_the_vacuum_eV": {"HSE06": -2.53, "screened hybrid": -2.48, "r²SCAN+rVV10": -2.54, "rev-vdW-DF2": -2.96, "r²SCAN+rVV10 with spin–orbit coupling": -2.55, "r²SCAN+rVV10 in the large cell": -2.54}, "above_the_valence_band_eV": {"HSE06": 4.04, "screened hybrid": 5.37, "r²SCAN+rVV10": 3.5, "rev-vdW-DF2": 3.01, "r²SCAN+rVV10 with spin–orbit coupling": 3.5, "r²SCAN+rVV10 in the large cell": 3.5}, "below_the_conduction_band_eV": {"HSE06": 1.63, "screened hybrid": 2.35, "r²SCAN+rVV10": 1.71, "rev-vdW-DF2": 1.35, "r²SCAN+rVV10 with spin–orbit coupling": 1.71, "r²SCAN+rVV10 in the large cell": 1.71}}], "agreement_of_the_methods": "HSE06, r²SCAN+rVV10 and rev-vdW-DF2 agree on the sign of the formation energy from the elements, and span 0.26 eV, or 2% of the largest. HSE06, screened hybrid, r²SCAN+rVV10 and rev-vdW-DF2 agree on its charge at mid-gap. From the vacuum, the 4 functionals' (+1/0) levels span 0.21 eV, or 4% of HSE06's gap. From the vacuum, the 4 functionals' (0/-1) levels span 0.48 eV, or 8% of HSE06's gap.", "states": [{"charge": 1, "method": "HSE06", "net_spin_μB": 0, "structure": "One W lies 1.39 Å along the normal and 0.66 Å sideways from a site of N, with 4 B at 1.97 (×2), 2.30 and 2.62 Å and 2 N at 2.34 Å. The sheet bends by 0.5 Å across the cell.", "Bader_charges_e": ["W +0.44"], "one_electron_levels_in_the_gap_eV": {"HSE06": ["0.27: filled, 48% on W, 28% on N, 24% on B", "2.32: empty, 69% on W, 20% on B, 11% on N", "3.14: empty, 70% on W, 17% on B, 12% on N", "3.39: empty, 74% on W, 17% on B, 10% on N", "4.90: empty, 56% on B, 23% on N, 21% on W", "4.96: empty, 41% on W, 34% on B, 25% on N", "5.59: empty, 65% on B, 32% on N"], "r²SCAN+rVV10 with spin–orbit coupling": ["0.61: empty", "1.08: empty", "1.59: empty", "2.12: empty", "2.37: empty", "2.74: empty", "3.38: empty", "3.71: empty", "3.91: empty", "4.18: empty", "4.23: empty", "4.47: empty", "5.09 (×2): empty", "5.12: empty", "5.16: empty", "5.20: empty"]}, "charge_correction_eV": 0.95, "nearest_atoms": ["W 0.29 -0.16 1.61", "B -1.50 0.87 0.59", "B 1.00 1.04 0.22", "B -0.40 -1.39 0.23", "N 2.19 0.17 0.28", "N 0.94 -1.99 0.29", "N -1.50 2.30 0.34", "N -2.75 0.14 0.35", "N 0.96 2.38 -0.15", "N -1.59 -2.03 -0.13", "B 2.21 -1.28 0.23", "B -0.29 3.07 0.06", "B -2.81 -1.29 0.08"], "next_states_found": [{"higher_by_eV": {"HSE06": 0.04}, "net_spin_μB": 2, "structure": "One W lies 1.63 Å along the normal and 0.05 Å sideways from a site of N, with 3 B at 2.13 Å. The sheet bends by 0.6 Å across the cell."}, {"higher_by_eV": {"HSE06": 0.23}, "net_spin_μB": 4, "structure": "One W lies 1.76 Å along the normal from a site of N, with 3 B at 2.14 and 2.26 (×2) Å. The sheet bends by 0.5 Å across the cell."}]}, {"charge": 0, "method": "HSE06", "net_spin_μB": 3, "structure": "One W lies 1.70 Å along the normal from a site of N, with 3 B at 2.13 Å. The sheet bends by 0.7 Å across the cell.", "largest_moments_μB": ["W 2.40", "B 0.09", "B 0.09", "B 0.09"], "Bader_charges_e": ["W +0.28"], "one_electron_levels_in_the_gap_eV": {"HSE06": ["0.38 (×2): up, filled, 40% on W, 33% on B, 27% on N", "1.11: up, filled, 52% on W, 27% on B, 20% on N", "1.45 (×2): up, filled, 76% on W, 14% on B, 10% on N", "4.13: up, empty, 84% on W, 13% on B", "5.02 (×2): up, empty, 53% on W, 29% on B, 18% on N", "0.89 (×2): down, filled, 40% on B, 38% on W, 22% on N", "3.32: down, empty, 43% on B, 42% on W, 15% on N", "4.82: down, empty, 82% on W, 14% on B", "4.95 (×2): down, empty, 62% on W, 28% on B, 10% on N"], "r²SCAN+rVV10 with spin–orbit coupling": ["0.35: filled", "0.46: filled", "0.64: filled", "0.77: filled", "0.97: filled", "1.32: filled", "1.53: filled", "2.57: empty", "3.47: empty", "3.93: empty", "3.98: empty", "4.19: empty", "4.50: empty", "4.54: empty", "5.09 (×2): empty"]}, "nearest_atoms": ["W 0.00 0.00 2.41", "B 0.00 -1.55 0.96", "B -1.34 0.77 0.96", "B 1.34 0.77 0.96", "N -1.26 2.18 0.59", "N 1.26 -2.19 0.59", "N 1.27 2.18 0.59", "N -2.52 0.00 0.59", "N -1.26 -2.19 0.59", "N 2.52 0.00 0.59", "B 2.50 -1.44 0.52", "B 0.00 2.89 0.52", "B -2.50 -1.44 0.52"], "next_states_found": [{"higher_by_eV": {"HSE06": 0.14}, "net_spin_μB": 1, "structure": "One W lies 1.69 Å along the normal from a site of N, with 3 B at 2.11 Å. The sheet bends by 0.7 Å across the cell."}]}, {"charge": -1, "method": "HSE06", "net_spin_μB": 2, "structure": "One W lies 1.74 Å along the normal from a site of N, with 3 B at 2.09 Å. The sheet bends by 0.8 Å across the cell.", "largest_moments_μB": ["W 1.77"], "Bader_charges_e": ["W +0.02"], "one_electron_levels_in_the_gap_eV": {"HSE06": ["0.50: up, filled, 85% on N, 15% on B", "1.57 (×2): up, filled, 41% on W, 38% on B, 21% on N", "2.52: up, filled, 50% on W, 36% on B, 15% on N", "3.05 (×2): up, filled, 75% on W, 17% on B, 8% on N", "5.11: up, empty, 82% on W, 13% on B, 5% on N", "0.53: down, filled, 85% on N, 15% on B", "1.96 (×2): down, filled, 43% on B, 38% on W, 20% on N", "3.34: down, filled, 43% on W, 42% on B, 14% on N", "5.33: down, empty, 70% on W, 19% on B, 11% on N"], "r²SCAN+rVV10 with spin–orbit coupling": ["0.50 (×2): filled", "1.46: filled", "1.60: filled", "1.73: filled", "1.83: filled", "2.28: filled", "2.79: filled", "2.99: filled", "3.06: filled", "4.48: empty", "4.73: empty", "4.87: empty", "5.04: empty"]}, "charge_correction_eV": 0.9, "nearest_atoms": ["W 0.00 0.00 2.46", "B 1.30 0.75 1.01", "B 0.00 -1.51 1.01", "B -1.30 0.75 1.01", "N 1.25 2.17 0.57", "N -1.26 2.17 0.57", "N 2.51 0.00 0.57", "N 1.26 -2.18 0.57", "N -2.51 0.00 0.57", "N -1.26 -2.18 0.57", "B 0.00 2.87 0.48", "B 2.49 -1.44 0.48", "B -2.49 -1.44 0.49"]}], "run_times": ["r²SCAN+rVV10 single point in our DFT code (50 atoms): 9 s on 4 vCPUs (AMD EPYC).", "r²SCAN+rVV10 rough relaxations of the search, up to eight in turn, in our DFT code, 18 runs (50 atoms): 73 to 2,342 s each on 4 vCPUs (AMD EPYC, Intel Xeon).", "relaxations with a learned potential, and not DFT (50 atoms): 13 s on one shared H100.", "relaxations with the learned potential PET-MAD, and not DFT (50 atoms): 115 s on 16 vCPUs (AMD EPYC).", "r²SCAN+rVV10 single point in our DFT code, 6 runs (162 atoms): 28 to 258 s each on 16 vCPUs (AMD EPYC, Intel Xeon).", "r²SCAN+rVV10 relaxation in our DFT code, 11 runs (162 atoms): 119 to 1,466 s each on 16 vCPUs (AMD EPYC, Intel Xeon).", "HSE06 single point in our DFT code (162 atoms): 16 s on one H200.", "HSE06 relaxation in our DFT code, 10 runs (162 atoms): 19 to 75 s each on one H100.", "HSE06 search for a lower electronic state in our DFT code, 5 runs (162 atoms): 33 to 47 s each on one H100.", "r²SCAN+rVV10 search for a lower electronic state in our DFT code, 5 runs (162 atoms): 159 to 493 s each on 16 vCPUs (AMD EPYC, Intel Xeon).", "screened hybrid single point in our DFT code (162 atoms): 33 s on one H200.", "screened hybrid single point with a search for a lower electronic state in our DFT code, 4 runs (162 atoms): 56 to 124 s each on one H100.", "rev-vdW-DF2 single point in our DFT code (162 atoms): 27 s on 16 vCPUs (AMD EPYC).", "rev-vdW-DF2 relaxation with a search for a lower electronic state in our DFT code, 4 runs (162 atoms): 174 to 646 s each on 16 vCPUs (AMD EPYC, Intel Xeon).", "r²SCAN+rVV10 spin–orbit single point in our DFT code (162 atoms): 14 s on one H200.", "r²SCAN+rVV10 spin–orbit single point with a search for a lower electronic state in our DFT code, 4 runs (162 atoms): 28 to 42 s each on one H100.", "r²SCAN+rVV10 single point in our DFT code (288 atoms): 11 s on one H200.", "r²SCAN+rVV10 relaxation in our DFT code, 4 runs (288 atoms): 18 to 36 s each on one H100."]}